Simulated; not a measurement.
{"formula": "AuI", "space_group": "P4_2/ncm", "property": "relaxed structure and ground state", "method": {"name": "vdW-DF3-opt2", "program": "VASP 6.6.1", "in_general": "The crystal is relaxed with density functional theory in VASP, a plane-wave PAW code, using vdW-DF3-opt2, a nonlocal van der Waals functional, with spin. DFT starts from a learned potential's guess (PET-MAD or PET-OMat) where that lies near the starting structure, and from the starting structure too where the guess goes far. A few collinear magnetic orders are tried wherever a moment survives, and the relaxation keeps the starting symmetry unless such an order lowers it. All this is at 0 K, for perfectly ordered crystals, without zero-point energy, spin–orbit coupling or a Hubbard U. VASP gives the energies, forces and stresses, and our own optimiser moves the atoms and the cell, with the stress corrected for the finite cutoff.", "caveats": ["Spin–orbit coupling, which is left out, may narrow this gap. In our tests on 207 iodides, pooled over methods from PBE and r²SCAN to hybrids and G₀W₀, it took 0.2 eV off the gap in the median, and up to 0.5."]}, "structure": {"origin_choice": 2, "cell": {"a": 4.258, "c": 13.999}, "sites": [["Au", "4c", 0, 0, 0.5], ["I", "4e", 0.25, 0.25, 0.1555]], "relaxed_in": "vdW-DF3-opt2", "starting_structure": "a measured one from the Crystallography Open Database", "before_relaxation": {"space_group": "P4_2/ncm", "origin_choice": 2, "cell": {"a": 4.35, "c": 13.73}, "sites": [["Au", "4c", 0, 0, 0.5], ["I", "4e", 0.25, 0.25, 0.153]]}}, "values": {"volume_Å3_per_atom": 31.72, "density_g_per_cm3": 8.48, "formation_energy_eV_per_atom": 0.002, "band_gap_eV": 1.23, "least_direct_gap_eV": 1.52, "magnetic_order": "none"}, "measured": ["Measured at an unlisted temperature: a = 4.350 Å and c = 13.730 Å (Wyckoff, Crystal Structures, volume 1, 1963; COD 9008986). The relaxed volume is 2.3% smaller. In the measured cell, the relaxed fractional coordinates put every atom within 0.04 Å of its measured place."], "notes_on_the_results": {"notes": ["Relaxed AuI: space group P4_2/ncm, 8 atoms in the primitive cell, 31.72 Å³ per atom, 8.48 g/cm³", "Neighbours: Au has 2 I at 2.65 Å (180° apart) and 4 Au at 3.01 Å. I has 2 Au at 2.65 Å (69° apart).", "The strongest bonds, judged by their lengths, form layers, and the shortest contact between those is I–I at 4.01 Å.", "Formation energy: 0.002 eV per atom, from fcc Au (space group Fm-3m) and solid I₂ (space group Cmce).", "Magnetism: no moments survive from a start with parallel spins.", "Band gap (vdW-DF3-opt2): 1.23 eV, indirect, from Γ to a point near k = (0.47, 0, 0). The least direct gap is 1.52 eV, at Γ. Spin–orbit coupling, which is left out, may narrow this gap. In our tests on 207 iodides, pooled over methods from PBE and r²SCAN to hybrids and G₀W₀, it took 0.2 eV off the gap in the median, and up to 0.5. Here k is in the reciprocal axes of the conventional cell."]}, "run_times": {"this_calculation": ["VASP, vdW-DF3-opt2 single point (8 atoms, 18 k-points, spin-polarised, light settings): 42 s on 16 vCPUs (Intel Xeon).", "The learned potential PET-OMat, finite-difference Hessian to precondition DFT's relaxation, 2 runs (8 atoms): 8 to 9 s each on 4 vCPUs (Intel Xeon).", "VASP, vdW-DF3-opt2 relaxation, 2 runs (8 atoms): 2.1 min (18 k-points, 5 steps) and 2.8 min (100 k-points, 3 steps) on 16 vCPUs (Intel Xeon).", "VASP, vdW-DF3-opt2 single point with band energies (8 atoms, 32 k-points, bands at 76 k-points): 1.8 min on 16 vCPUs (AMD EPYC).", "Together these used 2.0 vCPU-hours."]}}